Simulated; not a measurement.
{"formula": "Ag2HgSiTeS3", "space_group": "Cm", "property": "Seebeck coefficient against doping and temperature", "of": {"carriers": "electrons"}, "method": {"name": "Boltzmann equation at a constant relaxation time, on HSE06's bands with spin–orbit coupling, as our own script fitted them to its levels and r²SCAN's", "program": "The DFT code and BoltzTraP2 26.3.1", "known_error": "In our tests on 16 doped crystals with gaps under 1 eV in r²SCAN, it missed 66 measured coefficients by 20 μV/K in the median, and nine in ten by under 70."}, "notes": ["BoltzTraP2 interpolated the bands from 378 k-points that symmetry leaves distinct, and misses further points near the edges by about 1 meV.", "Each mass is that of one parabolic band with as many electrons and the same conductivity or Seebeck coefficient.", "The values without an axis are for grains of all orientations side by side. In so low a symmetry the axes are the conductivity's principal ones, which are found anew at each doping and temperature.", "While one sign of carrier conducts, the coefficient depends on how the relaxation time changes with energy, and not on its length. The second set of values has scattering in proportion to the density of states, which in doped crystals missed measurements by more, nearly always falling short, and sometimes had the wrong sign.", "Doping only moves the Fermi level in the static crystal's bands, which is crude at 10²¹ per cm³. Phonon drag and polarons are left out, and whether the crystal can be so doped or so heated isn't calculated.", "The remaining notes are on the crystal's structure and ground state.", "r²SCAN+rVV10 puts Cu's and Ag's filled d levels too high, so such a compound's gap is typically 0.6 to 1.1 eV too narrow, and can close."], "caution": "Some of these results are doubtful; see the notes after them.", "values": {"net_doping_per_cm3": [1e+18, 1e+19, 1e+20, 1e+21], "seebeck_coefficient_microvolt_per_K": {"300 K": [-294, -121, -36, null], "600 K": [-386, -199, -79, null], "900 K": [-450, -261, -125, null]}, "seebeck_coefficient_with_scattering_by_density_of_states_microvolt_per_K": {"300 K": [-246, -81, -5, null], "600 K": [-329, -144, -14, null], "900 K": [-380, -188, -33, null]}, "seebeck_coefficient_by_axis_microvolt_per_K": {"best conducting": {"300 K": [-295, -122, -36, null], "600 K": [-388, -201, -80, null], "900 K": [-454, -264, -128, null]}, "second": {"300 K": [-297, -123, -38, null], "600 K": [-391, -203, -86, null], "900 K": [-457, -269, -136, null]}, "third": {"300 K": [-290, -117, -30, null], "600 K": [-379, -191, -64, null], "900 K": [-436, -246, -100, null]}}, "conductivity_over_relaxation_time_1e18_per_ohm_m_s": {"300 K": [0.12, 1.2, 9.5, null], "600 K": [0.12, 1.1, 9.3, null], "900 K": [0.11, 1.1, 8.8, null]}, "conductivity_over_relaxation_time_by_axis_1e18_per_ohm_m_s": {"best conducting": {"300 K": [0.14, 1.4, 11, null], "600 K": [0.13, 1.3, 11, null], "900 K": [0.12, 1.2, 10, null]}, "second": {"300 K": [0.13, 1.2, 10, null], "600 K": [0.12, 1.2, 10, null], "900 K": [0.12, 1.1, 10, null]}, "third": {"300 K": [0.11, 1.0, 6.9, null], "600 K": [0.097, 0.93, 6.6, null], "900 K": [0.086, 0.82, 6.0, null]}}, "undoped_seebeck_coefficient_microvolt_per_K": {"600 K": -522, "900 K": -356}, "undoped_seebeck_coefficient_with_scattering_by_density_of_states_microvolt_per_K": {"600 K": -912, "900 K": -608}, "undoped_seebeck_coefficient_by_axis_microvolt_per_K": {"best conducting": {"600 K": -230, "900 K": -147}, "second": {"600 K": -824, "900 K": -574}, "third": {"600 K": -604, "900 K": -423}}, "undoped_conductivity_over_relaxation_time_1e18_per_ohm_m_s": {"600 K": 0.00012, "900 K": 0.0077}, "undoped_conductivity_over_relaxation_time_by_axis_1e18_per_ohm_m_s": {"best conducting": {"600 K": 0.00015, "900 K": 0.0097}, "second": {"600 K": 0.00012, "900 K": 0.0076}, "third": {"600 K": 9.7e-05, "900 K": 0.0057}}, "undoped_carriers_of_each_sign_per_cm3": {"600 K": 820000000000000.0, "900 K": 5.6e+16}, "fermi_level_above_the_conduction_band_bottom_eV": {"300 K": [-0.02, 0.07, 0.31, null], "600 K": [-0.1, 0.04, 0.3, null], "900 K": [-0.21, -0.01, 0.27, null]}, "conductivity_mass_in_electron_masses": {"300 K": [0.23, 0.23, 0.3, null], "600 K": [0.24, 0.25, 0.3, null], "900 K": [0.26, 0.27, 0.32, null]}, "seebeck_mass_in_electron_masses": {"300 K": [0.21, 0.21, 0.26, null], "600 K": [0.22, 0.22, 0.29, null], "900 K": [0.24, 0.25, 0.34, null]}, "highest_power_factor_over_relaxation_time_1e10_W_per_m_K2_s": {"300 K": 3.0, "600 K": 12, "900 K": 24}, "doping_at_that_power_factor_per_cm3": {"300 K": 3e+20, "600 K": 3e+20, "900 K": 4e+20}, "seebeck_coefficient_at_that_power_factor_microvolt_per_K": {"300 K": -36, "600 K": -70, "900 K": -95}, "with_a_coefficient_of_at_least_100_microvolt_per_K": {"highest_power_factor_over_relaxation_time_1e10_W_per_m_K2_s": {"300 K": 1.8, "600 K": 5.2, "900 K": 22}, "doping_at_that_power_factor_per_cm3": {"300 K": 9e+18, "600 K": 5e+19, "900 K": 3e+20}, "seebeck_coefficient_at_that_power_factor_microvolt_per_K": {"300 K": -131, "600 K": -100, "900 K": -100}}, "gap_of_these_bands_eV": 1.09}, "structure": {"cell": {"a": 8.231, "b": 7.89, "c": 7.065, "beta": 124.13}, "sites": [["Ag", "4b", 0, 0.2003, 0], ["Hg", "2a", 0.4474, 0, 0.4881], ["Si", "2a", 0.9356, 0, 0.4558], ["Te", "2a", 0.3026, 0, 0.7521], ["S", "2a", 0.8252, 0, 0.6646], ["S", "4b", 0.3562, 0.2822, 0.2413]], "relaxed_in": "r²SCAN+rVV10", "starting_structure": "a calculated one from the Open Quantum Materials Database"}, "ground_state": {"method": "r²SCAN+rVV10", "program": "dft", "energy_above_hull_meV_per_atom": 68, "magnetic_order": "none"}, "notes_on_the_results": {"notes": ["The bands are r²SCAN's, corrected by a fit to HSE06's own levels at 41 k-points. Near the edges the fit misses a point that is left out of it by about 2 meV, on average.", "The bands have a gap of 1.09 eV, against a gap of 0.56 eV in r²SCAN with spin–orbit coupling.", "Within 0.3 eV of their bottom, the conduction bands have minima at Γ (one valley).", "The undoped values hang on the gap, and the coefficient above all on the assumption that electrons and holes have the same relaxation time. At 600 and 900 K they hold only for a perfect crystal, since a real one's defects can outnumber so few carriers. At 600 K the coefficient can be tens of μV/K off, since the sums count no state over 18 kT from the Fermi level. At 300 K the gap is too wide for the sums to give them.", "A null Seebeck coefficient at one doping is where the Fermi level would lie over 0.5 eV beyond the gap, which wasn't calculated.", "The highest power factor is sought among the dopings of 10¹⁷ to 10²¹ per cm³ that give the coefficient the carriers' own sign, and leave the Fermi level within 0.5 eV of the gap. At 300, 600 and 900 K it is still rising at one of those limits. At 300, 600 and 900 K its coefficient is under 100 μV/K in size, so the carriers' own conduction of heat would leave a poor thermoelectric."]}, "run_times": {"this_property": ["r²SCAN single point, 2 runs (8 atoms): 9 s (60 k-points) and 17 s (200 k-points) on 4 vCPUs (AMD EPYC).", "r²SCAN single point with band energies (8 atoms, 128 k-points, bands at 173 k-points): 13 s on 16 vCPUs (AMD EPYC).", "r²SCAN single point with band energies (8 atoms, 128 k-points, bands at 21 k-points): 12 s on 4 vCPUs (AMD EPYC).", "r²SCAN+SOC single point with band energies, 9 runs (8 atoms, 100 k-points): from 9 s (bands at 5 k-points) to 48 s (bands at 81 k-points) on 16 vCPUs, summing to 3.2 min.", "Gaussian-process model of a hybrid's correction to the bands, 3 runs: 2 s each on 4 vCPUs (AMD EPYC), summing to 6 s.", "HSE06+SOC single point with band energies, 2 runs (8 atoms, 3×3×3 k-mesh, light settings): 83 s (bands at 13 k-points) and 3.6 min (bands at 18 k-points) on 16 vCPUs.", "BoltzTraP2, band interpolation and Boltzmann transport (8 atoms, 8 bands, 378 irreducible k-points): 25 s on 4 vCPUs (AMD EPYC).", "BoltzTraP2, band interpolation and search for valleys (8 atoms, 8 bands, 378 irreducible k-points): 21 s on 4 vCPUs (AMD EPYC).", "Together these used 2.4 vCPU-hours."]}}